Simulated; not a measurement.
{"formula": "C7H8N2O", "space_group": "P2_1", "property": "orbital make-up of the electronic states", "method": {"name": "r²SCAN+rVV10, with Löwdin's projections of the states", "program": "our DFT code", "known_error": "In our tests on 61 crystals, our DFT code and VASP agreed within 0.05 eV on a centre and 1 point on a share nine times in ten, but another choice of orbitals often changes a share by 10 to 60% of itself, and typically moves a centre by 0.1 eV, or by 0.3 for an early metal's d and 0.7 for a metal's p."}, "notes": ["Our DFT code projects the states on free atoms' orbitals, made orthogonal by Löwdin's method, and our own script averages over energy, so counts and shares are approximate.", "A shell's centre is the mean energy of the middle 80% of its filled states, over all its element's atoms, and its marks are the means around their 10% and 90% points. Its count includes its share of the bonds, so a formally empty shell has one too.", "Energies are from the valence-band top, and states are counted down to −12 eV. A shell may have gaps between its marks, so its centre is a mean and needn't be a level. Weight in a distant band can pull a mark far out, and the centre too.", "The shares of the highest filled and the lowest empty state are means over any states that are degenerate with them. Those within 0.3 eV can differ, since a flatter band nearby can outweigh that state.", "The rest of the states lies in shells that aren't named, such as most elements' outer s, or in no orbital, as between the atoms.", "The remaining notes are on the crystal's structure and ground state.", "In a crystal of molecules, the gap in r²SCAN+rVV10 was typically 35 to 45% narrower than by G₀W₀ in our tests."], "caution": "Some of these results are doubtful; see the notes after them.", "structure": {"cell": {"a": 4.595, "b": 5.164, "c": 13.607, "beta": 95.19}, "sites": [["C", "2a", 0.0246, 0.0065, 0.1995], ["C", "2a", 0.0568, 0.3414, 0.7273], ["C", "2a", 0.1189, 0.5, 0.895], ["C", "2a", 0.21, 0.8656, 0.6078], ["C", "2a", 0.2835, 0.1646, 0.7487], ["C", "2a", 0.346, 0.3248, 0.9159], ["C", "2a", 0.427, 0.157, 0.8435], ["H", "2a", 0.0514, 0.8526, 0.3466], ["H", "2a", 0.0537, 0.6298, 0.9517], ["H", "2a", 0.2027, 0.1411, 0.2169], ["H", "2a", 0.2331, 0.5988, 0.4986], ["H", "2a", 0.3976, 0.4703, 0.3222], ["H", "2a", 0.3939, 0.5219, 0.1406], ["H", "2a", 0.428, 0.2039, 0.4455], ["H", "2a", 0.4621, 0.318, 0.9888], ["O", "2a", 0.0629, 0.3787, 0.3984], ["N", "2a", 0.3513, 0.7178, 0.5463], ["N", "2a", 0.3833, 0.001, 0.6764]], "relaxed_in": "r²SCAN+rVV10", "starting_structure": "a measured one from the Crystallography Open Database"}, "values": {"filled_shells": {"C 2p": {"electrons_per_atom": 2.7, "centre_eV": -4.81, "lower_mark_eV": -9.5, "upper_mark_eV": -0.8}, "H 1s": {"electrons_per_atom": 0.6, "centre_eV": -6.44, "lower_mark_eV": -10.1, "upper_mark_eV": -3.3}, "O 2p": {"electrons_per_atom": 4.8, "centre_eV": -3.26, "lower_mark_eV": -7.4, "upper_mark_eV": -1.3}, "N 2p": {"electrons_per_atom": 4.0, "centre_eV": -5.61, "lower_mark_eV": -10.1, "upper_mark_eV": -0.8}}, "shares_within_0.3_eV_of_the_valence_band_top_percent": {"C 2p": 61, "N 2p": 35, "O 2p": 2, "the rest": 1}, "shares_within_0.3_eV_of_the_conduction_band_bottom_percent": {"C 2p": 87, "N 2p": 2, "O 2p": 1, "H 1s": 1, "the rest": 8}, "shares_of_the_highest_filled_state_percent": {"C 2p": 74, "N 2p": 23, "O 2p": 3, "the rest": 1}, "shares_of_the_lowest_empty_state_percent": {"C 2p": 88, "N 2p": 2, "O 2p": 1, "H 1s": 1, "the rest": 9}}, "ground_state": {"method": "r²SCAN+rVV10", "program": "our DFT code", "energy_above_hull_meV_per_atom": 128, "magnetic_order": "none"}, "notes_on_the_results": {"notes": ["What a shell has below the lowest energy that is counted, as in the 2s bands of N, O and F, is left out, so its count can be short. That limit may run through a band here, so the marks and centres of H 1s and N 2p may depend on it.", "The remaining notes are on the crystal's structure and ground state.", "Its volume ends 6% smaller than in the measured structure from which it began. The calculation leaves out thermal and zero-point expansion."]}, "run_times": {"this_property": ["Our DFT code, r²SCAN+rVV10 single point with density of states (36 atoms, 90 k-points, 528-point k-mesh for the density of states): 64 s on 16 vCPUs (AMD EPYC)."]}}